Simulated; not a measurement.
{"formula": "SrAuAl", "space_group": "P2_13", "property": "orbital make-up of the electronic states", "method": {"name": "r²SCAN, with Löwdin's projections of the states", "program": "our DFT code", "known_error": "In our tests on 61 crystals, our DFT code and VASP agreed within 0.05 eV on a centre and 1 point on a share nine times in ten, but another choice of orbitals often changes a share by 10 to 60% of itself, and typically moves a centre by 0.1 eV, or by 0.3 for an early metal's d and 0.7 for a metal's p."}, "notes": ["Our DFT code projects the states on free atoms' orbitals, made orthogonal by Löwdin's method, and our own script averages over energy, so counts and shares are approximate.", "A shell's centre is the mean energy of the middle 80% of its filled states, over all its element's atoms, and its marks are the means around their 10% and 90% points. Its count includes its share of the bonds, so a formally empty shell has one too.", "Energies are from the Fermi level, and states are counted down to −12 eV, or −17 for Al 3p. A shell may have gaps between its marks, so its centre is a mean and needn't be a level. Weight in a distant band can pull a mark far out, and the centre too.", "Densities of states are of both spins, and are converged to about 5%, except beside narrow peaks and in dips. Those at the Fermi level are averaged over about 0.1 eV, so beside a steep edge they take in its tail.", "The rest of the states lies in shells that aren't named, such as most elements' outer s, or in no orbital, as between the atoms. Most metals' empty p shells aren't projected on, so their neighbours' counts and shares take in part of that weight.", "The empty d shell of Sr is projected on for the shares, and not for the counts.", "The d shell of Sr is wide enough to take in part of the neighbours' states, so its weight at the Fermi level can be too high.", "These states are calculated without spin–orbit coupling, which would split Au 5d."], "values": {"filled_shells": {"Au 5d": {"electrons_per_atom": 9.7, "centre_eV": -5.4, "lower_mark_eV": -6.1, "upper_mark_eV": -4.8}, "Al 3p": {"electrons_per_atom": 2.8, "centre_eV": -2.38, "lower_mark_eV": -5.9, "upper_mark_eV": -0.4}}, "states_at_the_fermi_level_per_eV_per_atom": 0.25, "mean_states_per_eV_per_atom_in_ranges_from_the_fermi_level": {"−1.5 to 0 eV": 0.44, "−0.3 to 0 eV": 0.25, "0 to 0.3 eV": 0.53, "0 to 1.5 eV": 0.49}, "shares_at_the_fermi_level_percent": {"Al 3p": 40, "Sr 4d": 39, "Au 5d": 5, "the rest": 17}, "states_at_the_fermi_level_per_eV_per_atom_of_its_element": {"Sr 4d": 0.28, "Au 5d": 0.034, "Al 3p": 0.3}}, "structure": {"cell": {"a": 6.829}, "sites": [["Sr", "4a", 0.1062, 0.1062, 0.1062], ["Au", "4a", 0.8291, 0.8291, 0.8291], ["Al", "4a", 0.4098, 0.4098, 0.4098]], "relaxed_in": "r²SCAN", "starting_structure": "a calculated one from the Alexandria database"}, "ground_state": {"method": "r²SCAN", "program": "our DFT code", "energy_above_hull_meV_per_atom": 0, "magnetic_order": "none"}, "notes_on_the_results": {"notes": ["Within 1.5 eV of the Fermi level the density of states, per eV and atom and averaged over about 0.1 eV, is highest (0.85) at +0.30 eV. It stays above half of that from +0.12 to +0.58 eV. Within 1.5 eV of the Fermi level it is lowest (0.23) at −0.05 eV."]}, "run_times": {"this_property": ["Our DFT code, r²SCAN single point with density of states, 2 runs (12 atoms, 5×5×5 k-mesh, 10×10×10 k-mesh for the density of states): 23 to 26 s each on 16 vCPUs (AMD EPYC).", "Of these, the runs added for the analysis of the shells (methods run: r²SCAN) used 6.1 vCPU-minutes.", "Of these, the runs added for the analysis of the Fermi level (methods run: r²SCAN) used 6.9 vCPU-minutes.", "A calculation may also rest on runs that weren't added for it."]}}